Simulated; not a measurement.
{"formula": "TlTbS2", "space_group": "R-3m", "property": "dielectric response", "method": {"name": "r²SCAN perturbation theory for the field, and r²SCAN+rVV10 finite displacements for the vibrations, at 0 K", "program": "our DFT code", "known_error": "In our tests against measurements, in r²SCAN, electronic permittivities of main-group and closed-shell compounds were typically 4% too high (65 crystals), and static ones from 20 to 40 were 16% off (20, mostly measured at room temperature), but no tested crystal had 4f in the core without being an oxide."}, "notes": ["The indices and the reflectance, at normal incidence, hold well below the gap and above the vibrations, and the polarisability is by Clausius and Mossotti's relation. A single permittivity is a mean over directions, and the single index and the reflectance follow from the mean electronic permittivity. The principal indices are listed lowest first, and the birefringence is their spread.", "Tensors have x along a and y in the plane of a and b, and a Born tensor is that of the atom at its site's listed position, with a row for each direction of the field.", "The listed frequencies are harmonic, at Γ and transverse, with each degenerate set given once. Stability away from Γ wasn't calculated.", "The values leave out spin–orbit coupling.", "The remaining notes are on the crystal's structure and ground state.", "Tb is calculated as trivalent, with its 4f electrons held in the core, so their moment and levels are left out. Its PAW file is pslibrary's, regenerated with an added f projector that was set by agreement with VASP.", "The gap in r²SCAN+rVV10 is typically 20 to 30% too narrow, by our tests.", "With spin–orbit coupling a gap in r²SCAN+rVV10 is usually too narrow, so it needn't be nearer the real one than the gap without.", "The ground state's values with spin–orbit coupling are our DFT code's without it, plus the changes that VASP finds in r²SCAN, since our DFT code can't add it with our PAW files that hold 4f electrons in the core."], "caution": "The crystal's structure or ground state is in some doubt; see the notes after the results.", "values": {"static_permittivity": 21.9, "electronic_permittivity": 6.69, "ionic_permittivity": 15.2, "refractive_index": 2.59, "principal_refractive_indices": [2.552, 2.552, 2.656], "birefringence": 0.104, "reflectance_below_the_gap": 0.196, "electronic_polarisability_Å3_per_formula_unit": 16.2, "static_permittivity_tensor": [[19.1, 0, 0], [0, 19.1, 0], [0, 0, 27.6]], "electronic_permittivity_tensor": [[6.51, 0, 0], [0, 6.51, 0], [0, 0, 7.06]], "born_charges_e": [{"site": "Tl", "mean": 2.15, "tensor": [[1.66, 0, 0], [0, 1.66, 0], [0, 0, 3.12]]}, {"site": "Tb", "mean": 3.8, "tensor": [[4.24, 0, 0], [0, 4.24, 0], [0, 0, 2.91]]}, {"site": "S", "mean": -2.97, "tensor": [[-2.95, 0, 0], [0, -2.95, 0], [0, 0, -3.01]]}], "infrared_active_frequencies_cm-1": [45, 75, 177, 212], "permittivity_that_each_adds": [1.73, 5.11, 6.67, 1.72], "other_optical_frequencies_cm-1": [220, 276], "highest_polar_longitudinal_frequency_cm-1": 289}, "structure": {"cell": {"a": 4.006, "c": 22.365}, "sites": [["Tl", "3a", 0, 0, 0], ["Tb", "3b", 0, 0, 0.5], ["S", "6c", 0, 0, 0.2337]], "relaxed_in": "r²SCAN+rVV10", "starting_structure": "a calculated one from the Materials Project"}, "ground_state": {"method": "r²SCAN+rVV10", "program": "our DFT code", "energy_above_hull_meV_per_atom": 0, "magnetic_order_without_4f_moments": "none"}, "notes_on_the_results": {"notes": ["Of the 15.2 that the ions add to the mean permittivity, 6.67 comes from the vibration at 177 cm⁻¹ (kinetic energy 75% S and 24% Tb), 5.11 from that at 75 cm⁻¹ (51% Tl, 26% S and 24% Tb) and 1.73 from that at 45 cm⁻¹ (52% Tl and 38% Tb). The polar vibrations' mean frequency, weighted by what each adds and taken over inverse squares, is 87 cm⁻¹.", "The lowest optical vibration's kinetic energy is 52% Tl and 38% Tb, and the highest one's 100% S.", "The structure's symmetry forbids piezoelectricity.", "The remaining notes are on the crystal's structure and ground state.", "The ground state's band edges weren't searched for again with spin–orbit coupling, so its gap with that may be too wide."]}, "run_times": {"this_property": ["Our DFT code, r²SCAN+rVV10 finite-difference Γ-point phonons with their ground state (4 atoms, 196 k-points): 58 s on 16 vCPUs (Intel Xeon).", "Our DFT code, r²SCAN DFPT permittivity and Born charges with their ground state (4 atoms, 196 k-points, 256-point k-mesh for the field's response in a reduced basis, 1,920-point k-mesh for the sum of the electric susceptibility): 3.1 min on 4 vCPUs (AMD EPYC).", "Together these used 28 vCPU-minutes."]}}